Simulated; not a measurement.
{"formula": "CuAl3As2Se2", "space_group": "P-4m2", "property": "lattice thermal conductivity", "of": {"temperature_K": 600}, "method": {"name": "the phonons' Boltzmann equation with three-phonon, four-phonon and isotope scattering, and wave-like tunnelling between branches, on forces from r²SCAN", "program": "The DFT code, phono3py 4.13 and FourPhonon 1.3, with our own scripts for the force constants", "known_error": "In our test of r²SCAN near 300 K on 44 crystals that are bonded in three dimensions, it lay typically 13% above single crystals' measured values and 50% above polycrystals', and one in ten was off by a factor of 2."}, "notes": ["The crystal is taken as perfectly ordered, and any mixing of its elements on one kind of site, as in a solid solution, would usually lower the conductivity, and greatly if their masses differ widely.", "The conductivity is a mean over directions, for the perfect lattice as it is at 0 K, whether or not that survives to this temperature.", "The force constants were fitted to the forces in 140 randomly displaced supercells, with Born charges found by perturbation theory with r²SCAN.", "The strongest bonds set the cubic forces' share, which says little of a loosely held atom.", "The carriers' medians are weighted by the heat that each mode carries, and that of the free path needn't be the product of the other two. These medians follow whichever modes still carry the heat, so more scattering can raise them.", "Branches are counted from the lowest at each wavevector.", "The phonons' mesh has 1,445 wavevectors, and a listed mode's share of the heat is that of all its equivalent wavevectors together. The modes nearest Γ also stand for the longer waves that the mesh misses, so their shares, and those of the lowest frequencies, depend on the mesh. The four-phonon rates are sampled at random, so the lifetime and share of a mode that is scattered mostly that way can be far off.", "Tunnelling between branches is in the conductivity, and is left out of the shares of the heat and of the medians.", "The grains' walls are taken to scatter every phonon. The values by axis within one grain have the bulk crystal's tunnelling.", "Wavevectors q are in the reciprocal axes of the conventional cell.", "The remaining notes are on the crystal's structure and ground state.", "r²SCAN puts Cu's and Ag's filled d levels too high, so such a compound's gap is typically 0.6 to 1.1 eV too narrow, and can close."], "structure": {"cell": {"a": 3.972, "c": 11.271}, "sites": [["Cu", "1a", 0, 0, 0], ["Al", "1d", 0, 0, 0.5], ["Al", "2f", 0.5, 0.5, 0.2469], ["As", "2g", 0, 0.5, 0.3728], ["Se", "2g", 0, 0.5, 0.8779]], "relaxed_in": "r²SCAN", "starting_structure": "a calculated one, made by putting other elements into a structure from the Materials Project or the Crystallography Open Database and relaxing it with the learned potential PET-OMat"}, "values": {"conductivity_W_per_m_K": 4.5, "conductivity_by_axis_W_per_m_K": {"a": 5.4, "b": 5.4, "c": 2.7}, "isotopically_pure_conductivity_W_per_m_K": 4.5, "conductivity_in_100_nm_grains_W_per_m_K": 2.7, "conductivity_by_axis_within_one_100_nm_grain_W_per_m_K": {"a": 3.5, "b": 3.5, "c": 1.2}, "frequency_below_which_heat_is_carried_in_100_nm_grains_cm-1": {"50%": 79, "90%": 140}, "percent_of_heat_by_the_lowest_three_branches_in_100_nm_grains": 43, "lattice_thermal_diffusivity_mm2_per_s": 2.5, "isochoric_heat_capacity_MJ_per_m3_K": 1.81, "heat_carriers": {"median_free_path_nm": 40, "median_speed_km_per_s": 2.5, "median_lifetime_ps": 15, "percent_of_heat_capacity_that_carries_half_the_heat": 0.66}, "frequency_below_which_heat_is_carried_cm-1": {"50%": 44, "90%": 116}, "percent_of_heat_by_frequency_cm-1": {"0 to 20": 13, "20 to 40": 33, "40 to 60": 13, "60 to 80": 9, "80 to 100": 13, "100 to 120": 9, "120 to 140": 3, "140 to 160": 1, "over 160": 5}, "percent_of_heat_by_branch": {"1": 27, "2": 24, "3": 12, "4": 9, "5": 8, "6": 5, "7 to 24": 16}, "modes_that_carry_the_most_heat": [{"branch": 1, "at": "q = (1/17, 0, 0)", "equivalent_wavevectors": 4, "frequency_cm-1": 11, "speed_km_per_s": 2.3, "lifetime_ps": 390, "percent_of_heat": 5.0}, {"branch": 2, "at": "q = (1/17, 0, 0)", "equivalent_wavevectors": 4, "frequency_cm-1": 17, "speed_km_per_s": 3.4, "lifetime_ps": 150, "percent_of_heat": 4.3}, {"branch": 1, "at": "q = (1/17, 1/17, 0)", "equivalent_wavevectors": 4, "frequency_cm-1": 21, "speed_km_per_s": 3.1, "lifetime_ps": 160, "percent_of_heat": 3.5}, {"branch": 2, "at": "q = (1/17, 0, 1/5)", "equivalent_wavevectors": 8, "frequency_cm-1": 22, "speed_km_per_s": 2.8, "lifetime_ps": 86, "percent_of_heat": 3.3}, {"branch": 1, "at": "q = (1/17, 0, 1/5)", "equivalent_wavevectors": 8, "frequency_cm-1": 21, "speed_km_per_s": 2.6, "lifetime_ps": 98, "percent_of_heat": 3.2}, {"branch": 3, "at": "q = (1/17, 0, 0)", "equivalent_wavevectors": 4, "frequency_cm-1": 28, "speed_km_per_s": 5.3, "lifetime_ps": 45, "percent_of_heat": 3.2}, {"branch": 1, "at": "q = (1/17, 1/17, 1/5)", "equivalent_wavevectors": 8, "frequency_cm-1": 21, "speed_km_per_s": 2.3, "lifetime_ps": 100, "percent_of_heat": 2.3}, {"branch": 1, "at": "q = (2/17, 1/17, 1/5)", "equivalent_wavevectors": 16, "frequency_cm-1": 32, "speed_km_per_s": 2.7, "lifetime_ps": 38, "percent_of_heat": 2.0}], "heat_capacity_weighted_anharmonic_linewidth_percent_of_frequency": 2.8, "that_linewidth_without_four_phonon_scattering_percent": 1.6, "cubic_forces_at_classical_thermal_displacements_percent_of_harmonic": 26, "four_phonon_percent_of_heat_carrying_phonons_scattering": 25, "tunnelling_percent_of_conductivity": 3}, "ground_state": {"method": "r²SCAN", "program": "dft", "energy_above_hull_meV_per_atom": 10, "magnetic_order": "none"}, "notes_on_the_results": {"notes": ["The conductivity would be 38% higher without four-phonon scattering, and 1% lower in the relaxation-time approximation.", "Our own correction for the longest sound waves, which phono3py's mesh samples poorly, gives 13% of the conductivity.", "Tunnelling isn't calculated again for the mean values without four-phonon scattering, with one isotope of each element and in grains, but is held at 0.14 W/(m K).", "By the fitted force constants, the lowest optical mode at Γ is 61 cm⁻¹, moving the atoms mostly perpendicular to c, with 43% of its kinetic energy on Cu, 33% on Se and 16% on As; and the lowest mode of the waves that double the cell, at Z, is 41 cm⁻¹, moving the atoms mostly perpendicular to c, with 30% of its kinetic energy on Cu, 29% on Se, 29% on As and 12% on Al.", "A separate calculation of its harmonic spectrum, by frozen waves, found no imaginary mode at its own wavevectors."]}, "run_times": {"this_property": ["Drawing of randomly displaced supercells: 1 s on 4 vCPUs (AMD EPYC).", "r²SCAN single point, 68 runs: from 8 s (40 atoms, 2×2×2 k-mesh) to 19 s (40 atoms, 18 k-points) on 16 vCPUs, summing to 14 min.", "r²SCAN single point, 76 runs: from 12 s (24 atoms, 12 k-points) to 38 s (32 atoms, 12 k-points) on 4 vCPUs (AMD EPYC), summing to 30 min.", "r²SCAN DFPT permittivity and Born charges with their ground state (8 atoms, 128 k-points, further k-points of its own for the field's response): 95 s on 4 vCPUs (Intel Xeon 6975P-C).", "phono3py and FourPhonon, phonon Boltzmann transport with three-phonon scattering and randomly sampled four-phonon processes, after a fit of force constants to given forces (8 atoms, 1,445 three-phonon q-points): 3.4 min on 16 vCPUs (AMD EPYC).", "Together these used 6.8 vCPU-hours."]}}